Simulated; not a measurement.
{"formula": "La6Ga5Al", "space_group": "Immm", "property": "plasma frequency and Fermi velocity", "method": {"name": "r²SCAN", "program": "The DFT code and BoltzTraP2 26.3.1", "known_error": "In our tests on 28 metals, its plasma frequencies missed the measured ones by 13% in the median and were mostly too high, most of all in the magnets Fe and FeSn, at 1.7 and 2.6 times the measured."}, "notes": ["BoltzTraP2 interpolated the bands from 2002 irreducible k-points. The sums over the Fermi surface are at 300 K, without spin–orbit coupling. The plasma frequency is Drude's, unscreened. All electrons are taken to have one mean free path λ, which isn't calculated. Correlations that make electrons heavier are left out."], "structure": {"cell": {"a": 5.351, "b": 7.544, "c": 16.059}, "sites": [["La", "4g", 0, 0.246, 0], ["La", "8l", 0, 0.2519, 0.3319], ["Ga", "2b", 0, 0.5, 0.5], ["Ga", "4i", 0, 0, 0.1673], ["Ga", "4j", 0.5, 0, 0.3365], ["Al", "2c", 0.5, 0.5, 0]], "relaxed_in": "r²SCAN", "starting_structure": "a calculated one from the Alexandria database"}, "values": {"plasma_frequency_eV": 3.34, "rms_fermi_velocity_1e5_m_per_s": 5.43, "resistivity_times_mean_free_path_1e-16_ohm_m2": 27.9, "lowest_plasma_frequency_eV": 3.2, "highest_plasma_frequency_eV": 3.42, "resistivity_times_mean_free_path_along_best_axis_1e-16_ohm_m2": 27.4, "resistivity_times_mean_free_path_along_worst_axis_1e-16_ohm_m2": 28.2}, "ground_state": {"method": "r²SCAN", "program": "dft", "energy_above_hull_meV_per_atom": 74, "magnetic_order": "none"}, "notes_on_the_results": {"notes": ["The plasma frequency is 3.42 eV along a, 3.40 along b and 3.20 along c, with a root mean square of 3.34. On their own k-mesh, these sums have 0.39 states per eV and atom at the Fermi level.", "The resistivity times λ is 27.4 × 10⁻¹⁶ Ω m² along a, 28.1 along c and 28.2 along b, with a harmonic mean of 27.9."]}, "run_times": {"this_property": ["r²SCAN single point with band energies, 9 runs (12 atoms, 144 k-points): from 13 s (bands at 48 k-points) to 1.7 min (bands at 2,002 k-points) on 16 vCPUs (AMD EPYC), summing to 6.1 min.", "BoltzTraP2, band interpolation and Boltzmann transport, 5 runs (12 atoms, 9 bands): from 5 s (48 irreducible k-points) to 30 s (2,002 irreducible k-points) on 4 vCPUs (AMD EPYC), summing to 55 s.", "Together these used 1.7 vCPU-hours."]}}